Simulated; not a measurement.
{"formula": "Sc4Pt3", "space_group": "R-3", "property": "relaxed structure and formation energy", "method": {"name": "r²SCAN", "program": "our DFT code", "known_error": "On alloys and other crystals with few anions or none in our tests, it missed measured formation enthalpies by 0.05 eV per atom and volumes by 1.5% on average. Its competing phases and elements may have used any of our builds. Put on one zero, their energies agreed within 0.13 meV per atom in nine of ten, but about one magnetic run in fifty ended in another state."}, "notes": ["A learned potential took the relaxation's first steps, and DFT finished it. No distortion of lower symmetry was looked for, except any that an order of spins or orbitals brings, so the crystal may be unstable against one.", "The values with spin–orbit coupling rest on a further run, with no atom moved. All the others leave it out. In our tests on six compounds, our DFT code and VASP differed by 0.01 eV per atom on average in the coupling's effect on the formation energy.", "The hull is built from a list of measured and predicted phases of these elements, in the same method. Most of those were relaxed by a learned potential and then loosely by DFT, which in a few left the potential's cell as it was.", "In our tests the cohesive energies of 22 transition metals missed by 0.4 eV per atom on average, and a compound carries its elements' errors in proportion.", "The states at the Fermi level are averaged over about 0.1 eV.", "A label such as Sc1 counts that element's sites, in the structure's order.", "The formation energy is relative to hcp Sc (ferromagnetic in r²SCAN, unlike the real metal; the moments lower that metal by about 40 meV per Sc atom) and fcc Pt."], "caution": "Some of these results are doubtful; see the notes after them.", "values": {"formation_energy_eV_per_atom": -1.144, "energy_above_hull_meV_per_atom": 59, "cohesive_energy_eV_per_atom": 5.88, "band_gap_eV": 0.0, "states_at_fermi_level_per_eV_per_atom": 0.67, "unenhanced_sommerfeld_coefficient_mJ_per_K2_per_mol_of_atoms": 1.59, "density_g_per_cm3": 9.68, "volume_Å3_per_atom": 18.76, "magnetic_order": "none", "formation_energy_with_spin_orbit_eV_per_atom": -1.128, "band_gap_with_spin_orbit_eV": 0.0, "states_at_fermi_level_with_spin_orbit_per_eV_per_atom": 0.65, "dimensions_of_bonding": 3, "is_polar": false, "nearest_neighbours_Å": {"Sc–Pt": 2.71}, "neighbours": {"Sc1": "6 Pt at 2.99 Å and 8 Sc (6 at 3.04 and 2 at 3.07 Å)", "Sc2": "6 Pt at 2.84 Å and 8 Sc (2 at 3.07 and 6 at 3.53 Å)", "Sc3": "7 Pt (6 at 2.71 to 2.92 and 1 at 3.48 Å) and 7 Sc at 3.04 to 3.53 Å", "Pt": "9 Sc (8 at 2.71 to 2.99 and 1 at 3.48 Å) and 1 Pt at 3.12 Å"}, "lowest_mixture_of_other_formulas": [{"formula": "Sc3Pt2", "space_group": "P-3m1", "share_of_atoms": 0.714, "formation_energy_eV_per_atom": -1.157, "structure_is_from": "OQMD"}, {"formula": "ScPt", "space_group": "Cmcm", "share_of_atoms": 0.286, "formation_energy_eV_per_atom": -1.32, "structure_is_from": "OQMD"}], "energy_above_that_mixture_meV_per_atom": 59}, "structure": {"cell": {"a": 12.176, "c": 6.136}, "sites": [["Sc", "3a", 0, 0, 0], ["Sc", "3b", 0, 0, 0.5], ["Sc", "18f", 0.0585, 0.2593, 0.1638], ["Pt", "18f", 0.0459, 0.2219, 0.7266]], "relaxed_in": "r²SCAN", "before_relaxation": {"source": "a calculated one from the Alexandria database", "space_group": "R-3", "cell": {"a": 12.303, "c": 6.057}, "sites": [["Sc", "3a", 0, 0, 0], ["Sc", "3b", 0, 0, 0.5], ["Sc", "18f", 0.056, 0.256, 0.1678], ["Pt", "18f", 0.0454, 0.2224, 0.7208]]}}, "notes_on_the_results": {"notes": ["Another structure of this formula, one from Alexandria in space group R-3m, lies 55 meV per atom below the crystal. That structure has a formation energy of −1.200 eV per atom and 19.5 Å³ per atom, and is listed with 7 atoms in its primitive cell. On its own mesh of k-points, that structure's gap is zero in r²SCAN.", "The ScPt in the mixture lies 15 meV per atom below a measured form, which is in space group Pm-3m (COD 1523662).", "No lower state came from starting with parallel or opposed spins."]}, "run_times": {"relaxation_and_ground_state": ["The learned potential PET-MAD, first guess at the structure, which DFT may not use (14 atoms): 18 s on 4 vCPUs (AMD EPYC).", "Our DFT code, r²SCAN single point, 3 runs (14 atoms): from 21 s (135 k-points, light settings) to 30 s (54 k-points, spin-polarised) on 4 vCPUs (Intel Xeon), summing to 74 s.", "Our DFT code, r²SCAN single point, 10 runs: from 7 s to 48 s (both of those: 14 atoms, 135 k-points, spin-polarised, light settings) on 16 vCPUs, summing to 3.3 min.", "Our DFT code, r²SCAN relaxation (14 atoms, 135 k-points, 7 steps): 14 s on 16 vCPUs (Intel Xeon).", "Our DFT code, r²SCAN single point with band energies (14 atoms, 200 k-points, bands at 154 k-points): 29 s on 16 vCPUs (Intel Xeon).", "Our DFT code, r²SCAN single point with density of states (14 atoms, 80 k-points, 640-point k-mesh for the density of states): 20 s on 16 vCPUs (Intel Xeon).", "Our DFT code, r²SCAN+SOC single point with density of states (14 atoms, 80 k-points, 640-point k-mesh for the density of states): 49 s on 16 vCPUs (Intel Xeon).", "Together these used 89 vCPU-minutes."]}}